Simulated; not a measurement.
{"subject": "Diffusion of one Cr adatom at a close-packed step of fcc Co(100)", "series": ["Adatoms at a close-packed step of fcc Co(100), in which the adatom changes", "Cr adatoms at a close-packed step of metals' fcc (100) faces, in which the substrate's metal changes"], "substrate": "The cell has Co₈₀ and one adatom, in 10.06 × 11.52 Å at 84°, and is 23.1 Å high. It was cut from the fcc crystal (a = 3.557 Å in RPBE), with close-packed rows along x, and its lowest 40 atoms are held. The slab is the vicinal (9 1 1) face, whose straight steps have no kinks and lie only four or five rows apart. In RPBE the slab's moments of over 0.3 μB are all parallel. The clean slab was relaxed in each semilocal method, also from one random shake, which found nothing lower by over 0.02 eV. No other reconstruction was tried, whatever the real face does.", "method": {"RPBE": "Plane-wave PAW in the DFT code, with a cutoff of 420 eV (the middle of a smooth one), 3 × 3 k-points centred on Γ, Gaussian smearing of 0.15 eV extrapolated to zero, and a dipole correction. Spin is collinear, with a free moment. Each site and saddle is converged to 0.03 eV/Å on DFT's own forces, and each saddle's DFT curvature along its path is negative or nearly zero, unless a doubt says otherwise. Forces had an SCF tolerance of 1e-6 eV an atom, which is looser than the default. Each energy had the default, and the program's search for lower electronic states. In a magnetic slab that search keeps the order of the slab's moments.", "r²SCAN+rVV10": "Converged in the same way at its own lattice constant (-1.5%), with a cutoff of 510 eV. RPBE's points didn't give its barriers, so it had a search of its own, from those paths.", "search": "The learned potential PET-OMat-S v1.0.0, corrected to this case's 72 RPBE points, proposed the structures. From 18 unlike places it found 4 sites and traced 6 paths between sites, and 1 exchange with one surface atom, of which DFT followed the lowest if it came within about 0.6 eV of the hops. Every energy here is DFT's, but which sites a saddle joins, and the stability of each point in other directions, rest on that corrected potential.", "left_out": "The energies have no zero-point or thermal part, and no spin–orbit coupling. The cell is neutral, and the surface has no defects but those named."}, "known_errors": ["Against 5 measured barriers along steps, r²SCAN+rVV10's median error is 35% (0.27 eV), and against 10 measured Ehrlich–Schwoebel barriers it is 0.15 eV (120% of their mean size), with 0.68 eV the worst. PBEsol's are 39% and 136%, and RPBE's 30% and 98%. Always guessing the median measured value would err by 18% and 0.05 eV (44%), so both miss our marks. It was noticed afterwards that one measured descent probably counts from a trap at the step's brink. Counted so, r²SCAN+rVV10's median error falls to 0.10 eV (85%), which still misses. Real steps have kinks, at which descent can be easier. On flat faces, mostly of metals, r²SCAN+rVV10's barriers have a median error of 26% against 87 measurements, which misses our mark of 20%.", "Against 26 measured adsorption energies of metal atoms, nearly all on metals, r²SCAN+rVV10's median error is 26% (0.53 eV; always guessing the measured median gives 15%), and it binds too strongly in 21. That misses our mark of 10%.", "A harder search from other starts, begun on another potential, was made for 7 random cases of this sort (1 slower one had not ended, and may do worse). It changed none of 27 barriers by over 0.03 eV, and 1 more had a value in only one of the searches. Rearranged structures are only met by chance, and it met one over 0.1 eV below the usual search's lowest in none of those cases.", "In 4 random cases at steps, one more layer with a finer k-mesh and more vacuum changed barriers by a mean of 0.02 eV (4% of their mean size) and at most 0.05 eV, and adsorption energies by a mean of 0.01 eV (1% or less of their mean size) and at most 0.01 eV. It changed one case's Ehrlich–Schwoebel barriers by more, from +0.09 to -0.06 eV by a hop, and from -0.07 to -0.16 by exchange. Wider terraces weren't tried. "], "meanings": "An adsorption energy is from the clean slab and the free atom, and is negative where the atom binds. The terrace's hop runs along the step, between the first and second rows behind the edge's own. A barrier for descending counts from the lowest site at the brink, or from the terrace's if the brink has none. An Ehrlich–Schwoebel barrier is the descent's saddle less that of the terrace's hop. In an exchange the adatom takes the place of an atom of the edge, and pushes it out to the step's foot. Exchange on the terrace and along the foot isn't covered, though on some (100) faces it is the terrace's easier move.", "doubts": ["Some of these results are doubtful; see the notes after them."], "energies_eV": {"barrier for hopping on the terrace": {"RPBE": 0.274}, "barrier for hopping along the step's foot": {"RPBE": 0.192}, "barrier for descending by a hop": {"RPBE": 0.639}, "Ehrlich–Schwoebel barrier, by a hop": {"RPBE": 0.362}, "barrier for descending by exchange": {"RPBE": 0.73}, "Ehrlich–Schwoebel barrier, by exchange": {"RPBE": 0.452}, "energy at the step's foot, from the terrace": {"RPBE": -0.488}, "adsorption energy at the step's foot": {"RPBE": -2.993}}, "not_found": ["r²SCAN+rVV10 has no barrier for hopping on the terrace, as its search ended at its limit of paths or time with no route for that.", "r²SCAN+rVV10 has no barrier for hopping along the step's foot, as it didn't converge on the starting site.", "r²SCAN+rVV10 has no barrier for descending by a hop, as it didn't converge on the starting site."], "rates_per_second": {"about": "At 25, 100, 250 and 400 °C, for crossing one copy of that saddle from the site that its barrier counts from, by transition-state theory with no tunnelling or recrossing. Every method takes RPBE's prefactors, which treat the adatom alone, on a held slab, as a quantum harmonic oscillator. The prefactors haven't been checked against measurements, and an error of 0.1 eV in a barrier changes a rate 49-fold at 25 °C and 5.6-fold at 400 °C.", "hopping on the terrace": {"prefactor": "2.3e12, 2.3e12, 2.3e12, 2.3e12 (from vibrations of 2.6, 2.6 and 4.4 THz at the site, and 2.6 and 4.8 THz across the saddle)", "RPBE": "5.4e7, 4.6e8, 5.3e9, 2.1e10"}, "hopping along the step's foot": {"prefactor": "3.1e12, 3.0e12, 3.0e12, 3.0e12 (from vibrations of 2.8, 3.8 and 4.7 THz at the site, and 3.3 and 4.9 THz across the saddle)", "RPBE": "1.7e9, 7.8e9, 4.3e10, 1.1e11"}, "descending by a hop": {"prefactor": "3.0e12, 3.0e12, 3.0e12, 3.0e12 (from vibrations of 2.6, 2.6 and 4.6 THz at the site, and 2.2 and 4.6 THz across the saddle)", "RPBE": "4.7e1, 7.0e3, 2.1e6, 4.9e7"}, "descending by exchange": {"prefactor": "2.3e12, 2.3e12, 2.3e12, 2.3e12 (assumed to be that for hopping on the terrace, so these rates may be tenfold off or more)", "RPBE": "1.1e0, 3.2e2, 2.2e5, 8.0e6"}}, "sites_and_saddles_in_RPBE": {"terrace site": {"nearest_neighbours_A": "3 Co at 2.52, 1 Co at 2.53", "distance_beyond_the_edge's_row_A": -3.72, "height_over_the_edge's_row_A": 1.84, "most_displaced_atom_of_the_slab": "Co, by 0.03 Å", "adatom's_Bader_charge_e": 0.45, "adatom's_Hirshfeld_moment_muB_along_the_top_layer's": -4.1, "change_in_the_work_function_eV": -0.35, "atoms_around_the_adatom_A": "Cr 0.00 0.00 0.00; Co -1.26 1.51 -1.57; Co 1.27 1.51 -1.57; Co -1.26 -0.98 -1.95; Co 1.26 -0.99 -1.95; Co 0.00 0.52 -3.46"}, "saddle on the terrace": {"energy_over_the_terrace_site_eV": 0.274, "nearest_neighbours_A": "2 Co at 2.37", "distance_beyond_the_edge's_row_A": -3.73, "height_over_the_edge's_row_A": 1.97, "most_displaced_atom_of_the_slab": "Co, by 0.08 Å", "adatom's_Bader_charge_e": 0.44, "adatom's_Hirshfeld_moment_muB_along_the_top_layer's": -4.28, "change_in_the_work_function_eV": -0.44, "adatom's_rough_share_of_the_motion_along_the_path": 0.97, "atoms_around_the_adatom_A": "Cr 0.00 0.00 0.00; Co 0.00 1.58 -1.77; Co 0.00 -0.96 -2.17; Co -2.48 1.52 -1.67; Co 2.48 -0.94 -2.05; Co -2.48 -0.94 -2.05; Co 2.48 1.52 -1.67; Co -1.28 0.56 -3.61; Co 1.28 0.56 -3.61; Co 0.00 3.96 -1.37"}, "site at the brink": {"energy_over_the_terrace_site_eV": -0.003, "nearest_neighbours_A": "2 Co at 2.53, 2 Co at 2.55", "distance_beyond_the_edge's_row_A": -1.26, "height_over_the_edge's_row_A": 1.86, "most_displaced_atom_of_the_slab": "Co, by 0.03 Å", "adatom's_Bader_charge_e": 0.43, "adatom's_Hirshfeld_moment_muB_along_the_top_layer's": -4.14, "change_in_the_work_function_eV": -0.41, "atoms_around_the_adatom_A": "Cr 0.00 0.00 0.00; Co -1.27 -0.91 -1.99; Co 1.27 -0.91 -1.98; Co 1.25 1.51 -1.64; Co -1.25 1.51 -1.64; Co 0.00 0.59 -3.48"}, "saddle of the descent by a hop": {"energy_over_the_terrace_site_eV": 0.636, "nearest_neighbours_A": "2 Co at 2.41", "distance_beyond_the_edge's_row_A": 0.8, "height_over_the_edge's_row_A": 1.87, "most_displaced_atom_of_the_slab": "Co, by 0.04 Å", "adatom's_Bader_charge_e": 0.38, "adatom's_Hirshfeld_moment_muB_along_the_top_layer's": -4.48, "change_in_the_work_function_eV": -0.55, "adatom's_rough_share_of_the_motion_along_the_path": 0.97, "atoms_around_the_adatom_A": "Cr 0.00 0.00 0.00; Co -1.26 -0.49 -1.99; Co 1.26 -0.49 -1.99; Co 0.00 1.08 -3.36; Co -1.26 -2.93 -2.31; Co 1.26 -2.94 -2.31; Co 0.00 -1.46 -3.83"}, "saddle of the descent by exchange": {"energy_over_the_terrace_site_eV": 0.726, "nearest_neighbours_A": "1 Co at 2.27, 1 Co at 2.32, 1 Co at 2.63", "distance_beyond_the_edge's_row_A": -0.95, "height_over_the_edge's_row_A": 1.23, "most_displaced_atom_of_the_slab": "Co, by 1.01 Å, with its neighbours 1 Co at 2.26, 1 Co at 2.28, 1 Cr at 2.32, 1 Co at 2.56 Å", "adatom's_Bader_charge_e": 0.49, "adatom's_Hirshfeld_moment_muB_along_the_top_layer's": -3.77, "change_in_the_work_function_eV": -0.11, "adatom's_rough_share_of_the_motion_along_the_path": 0.34, "atoms_around_the_adatom_A": "Cr 0.00 0.00 0.00; Co 0.47 -1.67 -1.46; Co 0.43 2.11 -0.86; Co -2.12 1.18 -1.02; Co -2.08 -1.29 -1.37; Co -0.81 0.20 -2.79; Co 2.80 1.17 -1.03; Co 1.60 0.18 -2.83; Co 2.90 -1.27 -1.38; Co -0.96 2.73 -2.56; Co 1.70 2.67 -2.64; Co -0.89 -2.32 -3.32"}, "site at the step's foot": {"energy_over_the_terrace_site_eV": -0.488, "nearest_neighbours_A": "1 Co at 2.53, 1 Co at 2.54, 1 Co at 2.57, 2 Co at 2.58", "distance_beyond_the_edge's_row_A": 2.55, "height_over_the_edge's_row_A": 0.14, "most_displaced_atom_of_the_slab": "Co, by 0.03 Å", "adatom's_Bader_charge_e": 0.52, "adatom's_Hirshfeld_moment_muB_along_the_top_layer's": -3.97, "change_in_the_work_function_eV": -0.18, "atoms_around_the_adatom_A": "Cr 0.00 0.00 0.00; Co -1.27 -0.95 -1.97; Co 1.28 -0.95 -1.97; Co 0.00 -2.51 -0.53; Co 1.26 1.53 -1.65; Co -1.25 1.54 -1.65; Co -2.49 -2.48 -0.52; Co 2.50 -2.48 -0.52; Co 0.00 0.56 -3.54"}, "saddle along the step's foot": {"energy_over_the_terrace_site_eV": -0.296, "nearest_neighbours_A": "1 Co at 2.39, 1 Co at 2.51, 1 Co at 2.62, 1 Co at 2.67", "distance_beyond_the_edge's_row_A": 2.35, "height_over_the_edge's_row_A": 0.32, "most_displaced_atom_of_the_slab": "Co, by 0.17 Å", "adatom's_Bader_charge_e": 0.51, "adatom's_Hirshfeld_moment_muB_along_the_top_layer's": -4.05, "change_in_the_work_function_eV": -0.21, "adatom's_rough_share_of_the_motion_along_the_path": 0.91, "atoms_around_the_adatom_A": "Cr 0.00 0.00 0.00; Co -0.05 -0.76 -2.27; Co -0.05 1.72 -1.83; Co 1.20 -2.24 -0.67; Co -1.29 -2.24 -0.67; Co 2.45 -0.69 -2.06; Co -2.54 -0.69 -2.06; Co 2.44 1.77 -1.78; Co -2.54 1.77 -1.78; Co 1.23 0.79 -3.71; Co -1.33 0.78 -3.71; Co -0.05 -3.23 -2.51"}}, "clean_surface": {"work_function_eV": {"RPBE": 4.29, "r²SCAN+rVV10": 4.43}, "largest_Hirshfeld_moment_of_an_atom_muB": {"RPBE": 1.94, "r²SCAN+rVV10": 1.98}}, "free_atom": {"moment_muB": {"RPBE": 6.0, "r²SCAN+rVV10": 6.0}}, "notes_on_the_results": {"doubts": ["The search in RPBE ended with a site or path that DFT hadn't converged and that might change a barrier.", "The search in r²SCAN+rVV10 stopped at its limit of paths or time, with rival routes untraced, so a barrier may be too high."]}, "run_times": ["r²SCAN+rVV10 relaxation of a bulk metal in the DFT code (1 atoms): 13 s on 8 vCPUs (AMD EPYC).", "r²SCAN+rVV10 relaxation of a clean slab (80 atoms): 1,008 s on 16 vCPUs (AMD EPYC).", "RPBE relaxation of a bulk metal in the DFT code (1 atoms): 6 s on 8 vCPUs (AMD EPYC).", "RPBE relaxation of a clean slab, 2 runs (80 atoms): 89 to 420 s each on 16 vCPUs (AMD EPYC, Intel Xeon).", "search for sites and paths on the learned potential PET-OMat-S v1.0.0 (81 atoms): 263 s on 8 vCPUs (Intel Xeon).", "RPBE single points that steer the search in the DFT code, 9 runs (81 atoms): 15 to 36 s each on one H100.", "search for sites and paths on the learned potential PET-OMat-S v1.0.0, corrected to the DFT points so far, 18 runs (81 atoms): 250 to 4,718 s each on 8 vCPUs (AMD EPYC, Intel Xeon).", "RPBE points that settle a minimum, and its search for lower states, in the DFT code, 4 runs (81 atoms): 50 to 74 s each on one H100.", "RPBE points that settle a saddle, and its search for lower states, in the DFT code, 5 runs (81 atoms): 45 to 141 s each on one H100.", "RPBE single point of a clean slab, with the search for lower states, in the DFT code (80 atoms): 527 s on 16 vCPUs (Intel Xeon).", "RPBE states of a free atom in the DFT code (1 atoms): 10 s on 8 vCPUs (AMD EPYC).", "RPBE single points for the adatom's vibrations in the DFT code, 6 runs (81 atoms): 28 to 33 s each on one H100.", "r²SCAN+rVV10 single point of a clean slab, with the search for lower states, in the DFT code (80 atoms): 1,203 s on 16 vCPUs (AMD EPYC 9755).", "r²SCAN+rVV10 states of a free atom in the DFT code (1 atoms): 31 s on 8 vCPUs (AMD EPYC).", "r²SCAN+rVV10 points that settle a minimum, and its search for lower states, in the DFT code, 14 runs (81 atoms): 85 to 196 s each on one H100.", "r²SCAN+rVV10 points that settle a saddle, and its search for lower states, in the DFT code, 18 runs (81 atoms): 61 to 527 s each on one H100.", "r²SCAN+rVV10 single points that steer the search in the DFT code, 9 runs (81 atoms): 21 to 58 s each on one H100.", "search for sites and paths on the learned potential PET-OMat-S v1.0.0, corrected to the DFT points so far, 3 runs (81 atoms): 834 to 8,985 s each on 16 vCPUs (AMD EPYC, Intel Xeon)."]}